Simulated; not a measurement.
{"material": "amorphous Hf₆₀Lu₄₀ oxynitride with 50% N", "nominal_atomic_percent": {"Hf": 24.59, "Lu": 16.39, "N": 29.51, "O": 29.51}, "how_its_cells_were_made": "The learned potential PET-MAD-S 1.6 cooled 6 melts of about 100 atoms (starting temperature 4400 to 4500 K) at 98 to 300 K/ps, with its pressure corrected to DFT's, to 45% of their starting temperature, and then to 300 K in a few ps. VASP, in r²SCAN+rVV10 without spin, then relaxed each glass's atoms and volume at 0 K. Springs kept the hot anions from pairing. So fast a quench leaves more disorder than a real glass has, and the composition may really crystallise or unmix.", "cell": "Number 3 of 6. One cell's values scatter about the glass's.", "atoms_in_the_cell": {"Hf": 25, "Lu": 16, "N": 30, "O": 29}, "structure": {"method": "A learned potential's quench, last relaxed in r²SCAN+rVV10 by our DFT code.", "cubic_cell_side_angstrom": 11.013, "positions_angstrom": {"Hf": [[1.59, 2.47, 0.81], [8.63, 10.87, 8.12], [5.98, 7.73, 6.38], [3.77, 4.96, 6.15], [3.94, 7.64, 8.97], [7.69, 7.81, 9.24], [3.4, 1.84, 4.23], [5.64, 10.34, 9.54], [2.51, 10.57, 9.39], [3.94, 8.31, 3.62], [8.88, 4.54, 7.7], [0.52, 7.71, 3.79], [9.0, 4.36, 0.06], [3.54, 10.41, 6.46], [0.47, 8.71, 7.63], [8.61, 2.26, 5.77], [0.78, 1.22, 6.02], [5.64, 7.81, 0.76], [1.16, 5.38, 8.89], [6.58, 2.25, 10.41], [1.21, 10.93, 2.94], [9.28, 10.26, 5.07], [5.99, 1.7, 7.19], [9.27, 7.37, 1.34], [6.09, 10.96, 4.45]], "Lu": [[8.47, 5.16, 3.96], [3.95, 4.99, 0.08], [5.98, 4.96, 8.55], [6.28, 2.91, 2.56], [9.6, 2.27, 2.54], [0.52, 4.49, 5.53], [7.28, 8.22, 3.62], [4.01, 0.05, 1.39], [3.58, 5.2, 3.06], [10.94, 2.28, 8.8], [7.26, 10.54, 1.38], [0.45, 5.05, 2.2], [10.63, 10.44, 0.05], [2.1, 8.03, 0.77], [3.19, 2.52, 8.6], [9.11, 7.37, 6.38]], "N": [[10.76, 8.78, 5.58], [7.34, 0.62, 6.06], [7.92, 2.64, 0.96], [5.94, 8.73, 8.17], [3.89, 9.23, 10.4], [7.63, 6.33, 7.75], [5.38, 6.49, 10.12], [10.31, 3.06, 6.86], [2.34, 4.21, 1.51], [2.47, 1.38, 2.44], [2.24, 0.15, 4.99], [2.59, 8.99, 7.67], [2.08, 8.95, 3.22], [1.43, 5.96, 4.07], [4.24, 0.41, 8.26], [5.7, 0.68, 0.26], [2.46, 6.52, 9.96], [1.56, 1.08, 7.9], [6.96, 0.92, 8.87], [9.89, 0.43, 6.66], [9.19, 8.9, 8.31], [7.92, 3.01, 3.97], [6.88, 9.08, 10.76], [5.37, 9.3, 2.39], [2.12, 4.74, 7.26], [7.42, 3.29, 7.01], [5.15, 1.14, 3.1], [4.93, 9.27, 5.27], [7.87, 10.42, 3.5], [0.28, 7.21, 1.64]], "O": [[7.17, 7.11, 1.84], [7.66, 4.01, 9.56], [10.69, 3.42, 0.8], [9.73, 0.73, 9.61], [4.17, 3.77, 4.5], [2.73, 1.23, 10.59], [5.2, 4.55, 1.8], [1.76, 2.79, 5.17], [7.76, 8.87, 5.74], [9.15, 5.27, 1.86], [4.7, 3.52, 7.27], [10.51, 3.83, 3.69], [10.23, 4.43, 9.32], [1.64, 3.47, 9.79], [4.7, 6.36, 7.33], [4.91, 3.41, 9.92], [0.08, 6.79, 7.8], [4.67, 1.08, 5.72], [7.04, 6.55, 4.94], [8.79, 6.52, 10.56], [9.33, 7.44, 3.54], [0.75, 9.53, 9.51], [9.5, 5.36, 5.83], [3.82, 7.04, 1.78], [10.56, 0.64, 4.07], [9.21, 9.39, 1.13], [0.01, 0.99, 1.46], [1.64, 10.12, 0.93], [4.2, 6.58, 4.71]]}}, "density": {"method": "The volume that VASP's r²SCAN+rVV10 gave after the learned potential's quench.", "known_error": "It was 4% from the measured density (root mean square) in 45 oxide glasses and dense films.", "g_per_cm3": 10.1}, "thermal_conductivity": {"method": "Calculated by the harmonic theory of Allen and Feldman, in r²SCAN+rVV10 without spin, by our plane-wave PAW DFT code. That relaxed the cell's atoms again at its volume, to 0.003 eV/Å, and found its force constants by perturbation theory, at 500 eV and Γ. They were interpolated to 4×4×4 wavevectors, with the long-ranged forces of the Born charges. A mode's diffusivity sums its couplings to the others by the heat flux, and we gave that sum's delta function a Gaussian's standard deviation of 1.1 meV, which is four spacings of the lower half of the modes. The modes have Bose–Einstein statistics, and the structure is frozen at every temperature. Anharmonicity, the long free paths of sound waves, any electrons' heat and a film's interfaces are left out.", "known_error": "It usually reads low, and it failed its check on films. For about 55 bulk oxide glasses at room temperature, it gave a median 0.8 of the measured value, and 0.65 to 1.1 for eight in ten. About a quarter of those were measured as diffusivities, which we multiplied by our own heat capacities. For 19 oxide and nitride films the median was 0.8 too, but that range was 0.5 to 1.6, and it predicted the changes between one laboratory's films no better than assuming none. In–Zn and In–Ga–Zn oxides read 0.45 to 0.75, and no oxide of Hf or Zr could be checked. Other temperatures are nearly unchecked, and the cold values can be much lower still, as Si₃N₄'s was at 100 K.", "cautions": ["Some of these results are doubtful; see the notes after them."], "at_300_k_w_per_m_k": 0.786, "along_x_y_and_z_at_300_k_w_per_m_k": [0.732, 0.782, 0.843], "by_temperature_w_per_m_k": {"100 K": 0.417, "150 K": 0.552, "200 K": 0.656, "250 K": 0.732, "300 K": 0.786, "400 K": 0.853, "500 K": 0.889, "600 K": 0.911}, "notes_on_the_results": {"cautions": ["In this cell, the Bragg reflections are near or over our limit for a glass, so there may be some crystalline order."]}}, "dielectric_response": {"method": "Perturbation theory in r²SCAN+rVV10 by our DFT code, on a shifted 2×2×2 mesh, with the ions' part from the harmonic modes at Γ. One soft mode can dominate that part in a cell.", "known_error": "These weren't themselves checked against measurements. In 356 oxide cells both constants were a median 2% above those of a method in VASP, whose static constant erred by about 25% against measured oxides. That one was 1.6 to 1.8 times too high for five of nine films with much La or Zr, and only 0.4 to 0.6 of the four highest measured constants, those of Nb₂O₅, SrTa₂O₆, LaLuO₃ and a bismuth borate.", "electronic_dielectric_constant": 5.86, "static_dielectric_constant": 23.4, "mean_born_charges_e": {"Hf": 4.7, "Lu": 3.67, "N": -3.28, "O": -2.69}}, "notes_on_the_results": {"remarks": ["2 of the 6 melts showed Bragg peaks at first, and ended amorphous only when cooled again, faster."]}, "run_times": ["r²SCAN+rVV10 relaxation, perturbation theory with a field and Allen–Feldman sums in our DFT code (100 atoms): 1,018 s on 16 vCPUs (AMD EPYC)."]}